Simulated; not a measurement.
{"film": "Mo5Si3", "face": "Mo₅Si₃(110)", "precursor": "MoOCl4", "co_reactants": ["Si3H8"], "about": "A calculated cycle of thermal atomic layer deposition (ALD), in growth on one face of the film itself, so it says nothing of nucleation on another material. Its values are calculated, and use a measurement only where they say so. The precursor and the process may never have been tried, and volatility wasn't calculated. * marks an adsorbed species, (g) a gas and (s) a solid. Formulas show which atoms are joined, and no multiple bonds.", "caveat": "In rev-vdW-DF2's tests of this slab with Cl, CO and an adatom, a finer k-mesh than the energies' moved an energy of adsorption by up to 0.01 eV (0.7%), a wider cell (where the site was the same) by 0.010 eV (0.5%), and more held layers by 0.11 eV (5.8%), where the percentages are of those energies' mean size.", "series": ["Thermal ALD on Mo₅Si₃(110) with Si3H8, in which the metal's precursor changes", "Thermal ALD on Mo₅Si₃(110) from MoOCl4, in which the co-reactant changes", "Thermal ALD from MoOCl4 and Si3H8, in which the film or its face changes"], "conditions": "MoOCl4 at 10 Pa for 2 s, then Si3H8 at 100 Pa for 10 s, each followed by 5 s in vacuum.", "method": {"slab": "The slab was cut from the crystal at rev-vdW-DF2's lattice (a = 9.661, c = 4.905 Å), and is 6.8 Å thick, with its lowest 39% of atoms held and Si outermost. In rev-vdW-DF2 it had the lowest surface energy of 18 endings of 3 low-index faces that aren't polar, each in its smallest cell, at chemical potentials midway between those of the film's equilibria with its two neighbouring solids.", "dft": "Plane-wave PAW DFT in our DFT code. Each adsorbed fragment and each step was calculated alone on a slab about 11 to 14 Å wide. Learned potentials proposed poses and paths, and rev-vdW-DF2 gave the structures and the adsorbates' harmonic vibrations. r²SCAN+rVV10, optB88-vdW and RPBE are single points on those. optB88-vdW is close kin to rev-vdW-DF2, so their agreement shows little. RPBE has no dispersion, and can leave a molecule unbound on those structures, which acts as a false barrier to its landing, so its kinetics means little for bulky precursors.", "network": "The steps were listed by rule: the loss of each ligand, the scissions of small fragments, chosen transfers of H and of ligands, and the ways to volatile products. A step outside that list may be faster. A metal complex or silane that any of our cycles doses is taken only in the pose in which it lands, even where a step makes it on the face. Some have a form that is lower by 0.2 to about 2 eV, so such a step can be far too slow.", "rates": "Harmonic transition-state theory, on the adsorbates' own modes less a saddle's lowest, with those under 50 cm⁻¹ raised to that, and ideal gases with their full entropy. There's no tunnelling, and equivalent paths count once. Diffusion and a molecule's landing in its adsorbed state are assumed to have no barrier. An atom joins or leaves a solid, with no barrier, as a bare adatom. On a flat face a lone one usually lies well above the solid, so the last ligand may leave more easily at a real step or island. A metal atom can also do so with one of the face's O, as at a kink, and in a further run with one halogen. Either can give etching, which may or may not be real. Where DFT's layers of a compound film's own elements, or of Al or Zn, gather into islands, atoms also pass straight between those and the solids, which can speed etching as well as growth, though a step's values are a lone adatom's. Other atoms first have to leave theirs.", "simulation": "Our own mean-field rate equations, with 15 sites a nm² and nothing fitted to measurements, ran from the clean face for up to 100 cycles. Residues can go on building up for thousands, so even a growth that isn't marked as still changing may later fall, or stop. By-products never return, one with a metal, Si or B but no C or H leaves no faster than its vapour pressure in that functional allows (where it isn't also a reactant, and the calculated solids and 100 Pa of O2 can make it up; RPBE's is often many powers of ten above the others', and can give false etching), and the face keeps its structure. In a cycle, residues stay on top and block the face, and a solid that their chemical potentials favour is only noted. The precursor was also run by itself, on the steps that all its cycles on this face share, and once more with its metal's carbides, nitrides, oxides and phosphides free to grow and one atomic layer of the film within reach. Any carbon of its own can also become graphite, with no barrier, in a third such run, and in no other. In those three its own O, and its N except on a nitride, are crowded as its other fragments are. No other solid has a surface of its own, so the model can miss the growth of an oxide that ends a real window. The cycles ended sooner only where they repeated exactly, or were very slow to integrate. Any others are marked as still changing if their deposit varied by over 5% plus 0.005 atoms a nm² in the last 30, unless they swing. A swing's mean can depend on the time steps. The metal and each calculated compound of the film's two elements can grow, with no barrier to nucleation or to mixing, though a bare metal atom reaches a compound only through its pure solid, and one atomic layer of the earlier film can react in each cycle, or in the whole of a reactant's run by itself. Many windows rest on that depth. Si or B that nothing takes up stays adsorbed, so its dose limits itself by assumption. Bare foreign adatoms that are under 1e-20 a site name no solid, unless the face also holds islands of them, or bare carbon chains.", "crowding": "A fragment's binding weakens as in DFT's layers of it, or of one with the same two or more atoms other than H, and steeply beyond the densest, which a small cell can make too sharp for a large ligand. Any other, and NH3, is raised by the layer's spreading pressure times its van der Waals footprint, and if it's volatile by at most its binding. Any attraction in DFT's layers is left out, unless single atoms gather into islands. A gas with a calculated vapour pressure counts as volatile above 1e-4 Pa, a sharp switch that can itself start or stop the growth. Only this cycle's own layers lend their curves, so another cycle on this face may crowd the same fragment differently. A molecule that may lie on top of the layer takes almost no room, so one that evaporates slowly can pile up past a layer. A metal complex's saddle is raised as its reactants are, and any other by the mean of its two sides. There are no hydrogen bonds between unlike species, so NH3 and H2O are hindered too much. In 5678 of our rev-vdW-DF2 calculations of a fragment or a saddle in a layer of another, made after this rule was chosen, the mean rise was 0.52 eV, and 0.80 eV by this rule, whose mean error was 0.50 eV (77% of the rises' mean size). 40% of those layers were of O, CO, Cl or F, and 75% on pure metals. A full layer can jam, since a step's products need their whole size in it, which can give a false lack of growth. Growth can be very sensitive to those sizes: making one residue 7% smaller cut one cycle's a hundredfold, and giving fragments that differ only in H their own sizes, in place of one, moved some onsets by over 200 K, in several functionals alike. The model also assumes that H crowds only H, that bare metal atoms crowd only each other, that a co-reactant's own O, N, halogen, Si, B, Al or Zn species crowd only each other (but for O beside a halide or oxide precursor), and that all the rest crowd each other. In DFT's layers those groups do crowd each other. The assumption stands in for a real layer's defects and for reactions on top of it, so the groups' amounts can add up to more than a real face holds. One further run has a single group."}, "checks_against_measurements": ["This model missed our pass mark against published processes (70% of each outcome right, and temperatures within 50 K, better than guessing their median and 75% in order). So did an earlier version, whose cases guided its changes. It ran at its own doses, on flat faces, and is fitted to no case, but wasn't built blind to any. Growth counted, self-limited or not, at any temperature that the paper tried, unless one foreign solid stayed favoured. The figures are rev-vdW-DF2's. Its new cases are too few for a pass. Of 6 processes that grew the metal, it grew it in 3, but all of those are just old cases with one more dose. In 6 that grew an oxide or a nitride, it grew no metal, but nothing else either. For 7 precursors, its temperatures of decomposition were a mean 219 K from the published ones (42% of the absolute temperature; +162 K with its sign), or 120 K (23%; +40 K) if their carbon can become graphite, against 85 K for guessing their median. Many of the published ones are only upper bounds, and one is disputed. On the old cases, which are no test of the changes, it grew the metal in 19 of the 24 that did (RPBE in 4, and rev-vdW-DF2 in 2 if every adsorbate crowds every other), and wrongly in 3 of the 11 that didn't. It was off by 78 K (16%; +58 K) in 18 lowest reported temperatures of growth, against 47 K for guessing, and by 267 K (50%; +255 K) in 8 of decomposition, or 126 K (24%; +37 K) with graphite, against 86 K. Temperatures outside 50 to 650 °C count as those ends, and without graphite 9 of the 15 precursors didn't decompose below 650 °C. Most of the processes that grew the metal burn the ligands of Ru, Rh or Ir, and none confirms the model's growth from a chloride, or of a silicide or an aluminide.", "The model also missed our pass mark on published processes for Co, Cu, Ni, Pt, W and four nitrides, with no silicide or aluminide among them. They were listed beforehand, but the model was then changed after runs on closely related cycles, and a few weren't calculated. In rev-vdW-DF2 it grew the metal in 13 of 15 that did (7 if every adsorbate crowds every other, and 4 in RPBE), though two of those were only a Cu precursor's own decomposition. The count stayed at 13 until more of nitrogen's steps were added, which made it 14, but that came after these results had been seen, so the gain is no test. It grew the metal in just 2 of 12 more that had been set aside as poorer tests. It grew a conducting nitride in 2 of 10 that did, and only from 450 °C. Of 28 that gave an oxide, another nitride or nothing, it wrongly grew the conductor in 11 (4 with that crowding), and nothing in 14. With O₂ or O₃ as the only co-reactant, all 12 processes of Co, Cu, Ni and W really gave oxides, but it gave the metal in 7. It was off by a mean 122 K (23% of the absolute temperature; +89 K with its sign) in 11 lowest reported temperatures of growth, most of all on the nitrides, against 79 K for guessing their median. In 11 temperatures of decomposition, many only bounds and none on Cu or Ni, it was off by 264 K (51%; +264 K), or 135 K (26%; +84 K) with graphite, against 66 K. Those figures count as 650 °C the 2 that didn't grow below that, and the 7 that didn't decompose (1 with graphite).", "Against the tabulated enthalpies of 26 whole reactions of 12 precursors (halides, carbonyls and RuO₄), for each molecule of precursor, the mean absolute error was 1.57 eV (47% of the mean size) in rev-vdW-DF2, 1.59 (47%) in r²SCAN+rVV10, 1.94 (57%) in optB88-vdW and 1.76 (52%) in RPBE. Every one was too far uphill in every method, so the methods' spread doesn't show this error. VASP repeated three of them in all but RPBE, and was a further 0.05 to 0.36 eV uphill (2% to 13% of the error). In rev-vdW-DF2, 93 differences between them of over 0.3 eV (5.1 on average) were 15% off, and 95% had the right sign. So rev-vdW-DF2 missed our pass mark (0.5 eV and 15%). For 3 that burn two precursors' ligands, the mean absolute error was 5.53 eV (8.9% of the mean size) in rev-vdW-DF2, 4.46 (7.1%) in r²SCAN+rVV10, 5.67 (9.1%) in optB88-vdW and 4.88 (7.8%) in RPBE. So rev-vdW-DF2 missed our pass mark (the same).", "Against 15 barriers of small molecules on Ru, Rh, Ir and NiAl, derived from measurements (three are those of functionals that match molecular beams, one of them RPBE), the mean absolute error was 0.41 eV (46% of the mean size) in rev-vdW-DF2, 0.50 (55%) in r²SCAN+rVV10, 0.35 (39%) in optB88-vdW and 0.16 (18%) in RPBE. On average rev-vdW-DF2 put the 7 from the gas 0.56 eV (77%) too low, the 5 splittings on the surface 0.29 eV (31%) too low and the 3 recombinations 0.28 eV (22%) too high. In rev-vdW-DF2, 29 differences between them of over 0.2 eV (0.87 on average) were 58% off, and 86% had the right sign. So rev-vdW-DF2 missed our pass mark (0.2 eV and 25%, with differences under 50% off and 85% right in sign). RPBE met it. Trends between faces are barely tested. No measured case had a halogen, a precursor or a large ligand, or was on Mo or a silicide.", "Against 9 binding energies of H, O and small molecules on Ru, Rh and Ir, derived from measurements, the mean absolute error was 0.33 eV (29% of the mean size) in rev-vdW-DF2, 0.49 (43%) in r²SCAN+rVV10, 0.33 (29%) in optB88-vdW and 0.29 (25%) in RPBE. In rev-vdW-DF2, all of them were too strong. RPBE's error is mostly that of NH₃ and two alkanes, which it binds too weakly or not at all. In rev-vdW-DF2, 7 differences between them of over 0.2 eV (0.61 on average) were 25% off, and 100% had the right sign. So rev-vdW-DF2 missed our pass mark (0.2 eV and 25%, with differences under 50% off and 85% right in sign). Trends between faces are barely tested. No measured case had a halogen, a precursor or a large ligand, or was on Mo or a compound."], "this_network": {"fragments": 51, "steps": {"with a saddle": 68, "with no saddle on their lowest proposed path": 2, "with an estimated top": 7, "dropped, since a fragment of theirs falls apart by itself": 1}, "layers": 9}, "how_steps_are_given": "Each functional's list is the reaction energy and the barrier (electronic, in eV), and log10 of the rate constant per second at 200, 300 and 400 °C. All are for the bare face, and count from reactants that lie apart, so crowding changes them. A rate is the constant times each reactant's coverage, and a landing's is for one site at its dose's pressure. The bonds and the prefactor are rev-vdW-DF2's, and the prefactor goes with the electronic barrier at 300 °C. The lists of fastest steps rank only scissions, chosen transfers and desorption, and not additions or most other reverse steps, which may be faster.", "cycle": {"simulation": "rev-vdW-DF2's at 400 °C", "outcome": "no growth of Mo5Si3, with solid SiO2 favoured", "route": "A closed route for one unit of film, which doesn't run at any useful rate. It's pieced together from the commonest steps in any of that simulation's cycles, with a preference for taking up a co-reactant and for ordinary by-products.", "net": {"reaction": "5 MoOCl4(g) + 13/3 Si3H8(g) → Mo5Si3(s) + 5 SiCl4(g) + 5 SiO(g) + 52/3 H2(g)", "electronic energy, and free energy at 200, 300 and 400 °C with each gas at 1 bar, in eV": {"rev-vdW-DF2": [-9.6, -19.58, -21.46, -23.34], "r²SCAN+rVV10": [-9.05, -19.03, -20.9, -22.79], "optB88-vdW": [-8.23, -18.2, -20.08, -21.96], "RPBE": [-7.52, -17.49, -19.37, -21.25]}, "agreement": "The functionals agree on the sign at 300 °C, where they differ by up to 2.09 eV, or 10% of its mean size.", "by_other_methods": {"about": "Enthalpy at 298 K, partly from measurement. The gases and the solid's free atoms are in each method, in Gaussians, with rev-vdW-DF2's vibrations. The atoms condense by their elements' measured enthalpies of sublimation (CRC Handbook, 2000), and a compound forms from its elements in rev-vdW-DF2. It has no spin–orbit coupling, whose lowering of a heavy atom would put deposition further downhill. No rate or simulation uses it. Against the tabulated enthalpies of 12 reductions of gaseous halides and oxides by H₂, the mean absolute error was 0.46 eV (20% of the mean size) in ωB97M-V, 0.55 (23%) in ωB97M(2) and 0.35 (15%) in CCSD(T). So ωB97M-V missed our pass mark (0.5 eV and 15%). On the 26 reactions by which the slabs' methods were checked, the mean absolute error was 0.72 eV (21% of the mean size) in ωB97M-V, 0.85 (25%) in ωB97M(2) and 0.32 (9.4%) in CCSD(T). On the 3 that burn ligands, the mean absolute error was 1.68 eV (2.7% of the mean size) in ωB97M-V, 1.68 (2.7%) in ωB97M(2) and 0.32 (2.1%) in CCSD(T) (on the 1 that gave a value). No scored case had Rh or Ir.", "enthalpy_at_25_°C_eV": {"CCSD(T)": -18.89, "ωB97M-V": -20.94, "ωB97M(2)": -16.67}}}, "doses": [{"dose": "MoOCl4", "sum": "5 MoOCl4(g) + 8 Si* → Mo5Si3(s) + 5 SiCl4(g) + 5 O*", "steps": [{"step": "MoOCl4(g) → MoOCl4*", "times": "5", "rev-vdW-DF2": [-3.47, 0.0, 3.7, 3.7, 3.6], "r²SCAN+rVV10": [-3.83, 0.0, 3.7, 3.7, 3.6], "optB88-vdW": [-3.39, 0.0, 3.7, 3.7, 3.6], "RPBE": [-1.52, 0.0, 3.7, 3.7, 3.6]}, {"step": "MoOCl4* → MoOCl3* + Cl*, with no saddle by assumption", "times": "5", "note": "Many starts of MoOCl4* fell apart as they relaxed on the learned potential PET-MAD, so the simulation lets it split and rejoin with no saddle, beside any path that has one. DFT didn't test that.", "reaction_energy_eV": {"rev-vdW-DF2": -1.19, "r²SCAN+rVV10": -1.21, "optB88-vdW": -1.22, "RPBE": -1.22}}, {"step": "MoOCl3* → MoOCl2* + Cl*", "times": "5", "rev-vdW-DF2": [-0.74, 0.18, 10.7, 11.0, 11.2], "r²SCAN+rVV10": [-0.8, 0.19, 10.6, 11.0, 11.2], "optB88-vdW": [-0.72, 0.17, 10.8, 11.1, 11.3], "RPBE": [-0.57, 0.16, 10.9, 11.2, 11.4], "bonds_at_the_saddle": "Mo–Cl 3.33 Å", "log10_prefactor": 12.6}, {"step": "MoOCl2* → MoOCl* + Cl*", "times": "5", "rev-vdW-DF2": [-0.13, 0.85, 4.9, 6.4, 7.5], "r²SCAN+rVV10": [-0.09, 0.92, 4.1, 5.8, 7.0], "optB88-vdW": [-0.17, 0.78, 5.6, 7.1, 8.1], "RPBE": [-0.17, 0.48, 8.8, 9.7, 10.3], "bonds_at_the_saddle": "Mo–Cl 3.90 Å", "log10_prefactor": 13.9}, {"step": "MoOCl* → MoO* + Cl*", "times": "5", "note": "Its lowest proposed path only rose, with no saddle, so the barrier is a lower bound for that path.", "rev-vdW-DF2": [0.12, 0.19, 10.5, 10.9, 11.1], "r²SCAN+rVV10": [0.19, 0.21, 10.4, 10.7, 11.0], "optB88-vdW": [0.1, 0.17, 10.7, 11.0, 11.3], "RPBE": [-0.26, 0.14, 11.1, 11.3, 11.5], "log10_prefactor": 12.6}, {"step": "MoO* → Mo(s) + O*, as at a kink, with no saddle by assumption", "times": "5", "reaction_energy_eV": {"rev-vdW-DF2": -1.42, "r²SCAN+rVV10": -1.5, "optB88-vdW": -1.4, "RPBE": -0.92}}, {"step": "5/3 Mo(s) + Si* → 1/3 Mo5Si3(s)", "times": "3", "reaction_energy_eV": {"rev-vdW-DF2": -1.21, "r²SCAN+rVV10": -1.34, "optB88-vdW": -1.14, "RPBE": -1.21}}, {"step": "Cl* + Si* → SiCl*", "times": "5", "rev-vdW-DF2": [0.14, 1.08, 1.7, 3.7, 5.1], "r²SCAN+rVV10": [0.13, 1.22, 0.1, 2.4, 4.0], "optB88-vdW": [0.09, 1.03, 2.2, 4.1, 5.4], "RPBE": [-0.01, 0.91, 3.4, 5.1, 6.3], "bonds_at_the_saddle": "Si–Cl 2.17 Å", "log10_prefactor": 13.1}, {"step": "SiCl* + Cl* → SiCl2*", "times": "5", "rev-vdW-DF2": [0.33, 1.11, 1.0, 3.1, 4.5], "r²SCAN+rVV10": [0.36, 1.24, -0.3, 1.9, 3.6], "optB88-vdW": [0.3, 1.1, 1.1, 3.2, 4.6], "RPBE": [0.22, 1.1, 1.1, 3.1, 4.6], "bonds_at_the_saddle": "Si–Cl 3.04 Å", "log10_prefactor": 12.8}, {"step": "SiCl2* + Cl* → SiCl3*", "times": "5", "rev-vdW-DF2": [0.82, 1.13, 0.7, 2.8, 4.2], "r²SCAN+rVV10": [0.86, 1.19, 0.0, 2.3, 3.8], "optB88-vdW": [0.83, 1.15, 0.5, 2.6, 4.1], "RPBE": [0.8, 0.99, 2.1, 4.0, 5.2], "bonds_at_the_saddle": "Si–Cl 2.43 Å", "log10_prefactor": 12.7}, {"step": "SiCl3* + Cl* → SiCl4*", "times": "5", "rev-vdW-DF2": [1.62, 2.14, -9.8, -5.8, -3.0], "r²SCAN+rVV10": [1.55, 2.21, -10.5, -6.4, -3.5], "optB88-vdW": [1.54, 2.12, -9.6, -5.6, -2.9], "RPBE": [0.87, 1.73, -5.4, -2.2, 0.1], "bonds_at_the_saddle": "Si–Cl 2.23 Å", "log10_prefactor": 13.0}, {"step": "SiCl4* → SiCl4(g)", "times": "5", "rev-vdW-DF2": [0.4, 0.4, 12.0, 12.6, 12.9], "r²SCAN+rVV10": [0.43, 0.43, 11.8, 12.3, 12.7], "optB88-vdW": [0.51, 0.51, 10.8, 11.6, 12.1], "RPBE": [-0.22, 0.0, 13.0, 13.1, 13.1], "log10_prefactor": 16.1}]}, {"dose": "Si3H8", "sum": "13/3 Si3H8(g) + 5 O* → 5 SiO(g) + 52/3 H2(g) + 8 Si*", "steps": [{"step": "Si3H8(g) → SiH2SiH2SiH2* + 2 H*", "times": "13/3", "note": "No minimum was found for Si3H8*, whose pieces stand for it.", "rev-vdW-DF2": [-3.7, 0.0, 4.9, 4.9, 4.8], "r²SCAN+rVV10": [-3.93, 0.0, 4.9, 4.9, 4.8], "optB88-vdW": [-3.52, 0.0, 4.9, 4.9, 4.8], "RPBE": [-2.33, 0.0, 4.9, 4.9, 4.8]}, {"step": "SiH2SiH2SiH2* → SiH2SiH2* + SiH2*", "times": "13/3", "rev-vdW-DF2": [0.22, 0.85, 3.9, 5.5, 6.5], "r²SCAN+rVV10": [0.21, 0.76, 4.9, 6.2, 7.2], "optB88-vdW": [0.24, 1.05, 1.7, 3.7, 5.0], "RPBE": [0.21, 0.92, 3.2, 4.9, 6.0], "bonds_at_the_saddle": "Si–Si 2.85 Å", "log10_prefactor": 12.9}, {"step": "SiH2SiH2* → 2 SiH2*", "times": "13/3", "rev-vdW-DF2": [-0.08, 0.25, 10.2, 10.6, 10.9], "r²SCAN+rVV10": [-0.02, 0.22, 10.5, 10.8, 11.1], "optB88-vdW": [-0.13, 0.37, 8.9, 9.5, 9.9], "RPBE": [-0.04, 0.36, 9.0, 9.6, 10.0], "bonds_at_the_saddle": "Si–Si 2.94 Å", "log10_prefactor": 12.8}, {"step": "SiH2* → SiH* + H*", "times": "13", "rev-vdW-DF2": [-0.3, 0.32, 9.5, 10.0, 10.4], "r²SCAN+rVV10": [-0.38, 0.19, 10.9, 11.2, 11.4], "optB88-vdW": [-0.24, 0.39, 8.8, 9.4, 9.9], "RPBE": [-0.25, 0.24, 10.3, 10.7, 10.9], "bonds_at_the_saddle": "Si–H 1.88 Å", "log10_prefactor": 12.8}, {"step": "SiH* → Si* + H*", "times": "13", "rev-vdW-DF2": [0.0, 0.35, 9.8, 10.4, 10.8], "r²SCAN+rVV10": [0.0, 0.4, 9.2, 9.9, 10.4], "optB88-vdW": [0.08, 0.36, 9.7, 10.3, 10.7], "RPBE": [-0.04, 0.26, 10.7, 11.2, 11.5], "bonds_at_the_saddle": "Si–H 2.01 Å", "log10_prefactor": 13.5}, {"step": "Si* + O* → SiO*", "times": "5", "rev-vdW-DF2": [0.19, 0.59, 6.7, 7.8, 8.6], "r²SCAN+rVV10": [0.29, 0.74, 5.2, 6.5, 7.5], "optB88-vdW": [0.12, 0.58, 6.9, 8.0, 8.7], "RPBE": [0.26, 0.59, 6.8, 7.8, 8.6], "bonds_at_the_saddle": "O–Si 2.30 Å", "log10_prefactor": 13.0}, {"step": "SiO* → SiO(g)", "times": "5", "rev-vdW-DF2": [2.32, 2.32, -7.3, -3.2, -0.3], "r²SCAN+rVV10": [2.62, 2.62, -10.6, -5.8, -2.6], "optB88-vdW": [2.24, 2.24, -6.5, -2.5, 0.3], "RPBE": [1.66, 1.66, -0.3, 2.6, 4.7], "log10_prefactor": 17.2}, {"step": "2 H* → H2*", "times": "52/3", "note": "Its top is the highest of several saddles.", "rev-vdW-DF2": [1.01, 1.18, 2.1, 4.3, 6.0], "r²SCAN+rVV10": [1.17, 1.29, 0.9, 3.4, 5.2], "optB88-vdW": [0.96, 1.14, 2.5, 4.7, 6.3], "RPBE": [0.86, 1.11, 2.8, 5.0, 6.5], "bonds_at_the_saddle": "H–H 0.76 Å", "log10_prefactor": 14.8}, {"step": "H2* → H2(g)", "times": "52/3", "rev-vdW-DF2": [0.06, 0.06, 11.4, 11.4, 11.3], "r²SCAN+rVV10": [0.05, 0.05, 11.5, 11.4, 11.4], "optB88-vdW": [0.07, 0.07, 11.3, 11.2, 11.2], "RPBE": [-0.01, 0.0, 12.2, 12.0, 11.8], "log10_prefactor": 11.9}]}]}, "competing_reactions": {"fastest_steps_of_each_reactant_and_ligand": {"MoOCl4*": [{"step": "MoOCl4* → MoOCl3* + Cl*", "rev-vdW-DF2": [-1.19, 0.1, 11.9, 12.1, 12.2], "r²SCAN+rVV10": [-1.21, 0.12, 11.7, 11.9, 12.1], "optB88-vdW": [-1.22, 0.08, 12.1, 12.3, 12.4], "RPBE": [-1.22, 0.06, 12.4, 12.5, 12.5], "bonds_at_the_saddle": "Mo–Cl 3.06 Å", "log10_prefactor": 13.0}, {"step": "MoOCl4* → MoCl4* + O*", "note": "In DFT further bonds parted beyond its top.", "rev-vdW-DF2": [-1.01, 0.32, 9.7, 10.2, 10.6], "r²SCAN+rVV10": [-1.07, 0.31, 9.7, 10.3, 10.7], "optB88-vdW": [-1.02, 0.31, 9.7, 10.2, 10.7], "RPBE": [-1.01, 0.31, 9.8, 10.3, 10.7], "bonds_at_the_saddle": "Mo–O 2.34 Å", "log10_prefactor": 13.0}, {"step": "MoOCl4* + Si* → MoOCl3* + SiCl*", "rev-vdW-DF2": [-1.05, 1.01, 2.8, 4.7, 6.0], "r²SCAN+rVV10": [-1.08, 1.09, 1.9, 4.0, 5.4], "optB88-vdW": [-1.13, 0.88, 4.3, 5.9, 7.0], "RPBE": [-1.23, 0.75, 5.6, 7.0, 8.0], "bonds_at_the_saddle": "Mo–Cl 3.04 Å, Cl–Si 2.20 Å", "log10_prefactor": 13.6}, {"step": "MoOCl4* → MoOCl4(g)", "rev-vdW-DF2": [3.47, 3.47, -17.6, -11.3, -6.9], "r²SCAN+rVV10": [3.83, 3.83, -21.4, -14.5, -9.7], "optB88-vdW": [3.39, 3.39, -16.7, -10.6, -6.3], "RPBE": [1.52, 1.52, 3.2, 5.8, 7.7], "log10_prefactor": 19.2}]}, "the_precursor_alone": {"about": "One dose and purge of the precursor on the clean face at 400 °C, in rev-vdW-DF2's simulation.", "gases_given_off_less_taken_up_per_nm2": {"MoOCl4(g)": -930, "MoOCl3(g)": 920, "Cl2(g)": 450, "MoCl4(g)": 9.5, "SiCl4(g)": 5.6, "MoO2Cl2(g)": 0.023, "Cl(g)": 0.012}, "left_on_each_nm2": {"O*": 10, "Cl*": 1.0, "MoCl3*": 0.77}, "doubt": "For its gases to leave at 400 °C, the model's crowding has to weaken their binding: Cl2's by at least 2.6 eV. On a real face they may stay, or react in another way.", "one_of_its_routes": "MoOCl4(g) → MoOCl3(g) + 1/2 Cl2(g)", "steps": [{"step": "MoOCl4(g) → MoOCl4*", "values": "as above"}, {"step": "MoOCl4* → MoOCl3* + Cl*, with no saddle by assumption", "values": "as above"}, {"step": "MoOCl3* → MoOCl3(g)", "rev-vdW-DF2": [3.43, 3.43, -16.0, -9.8, -5.5], "r²SCAN+rVV10": [3.58, 3.58, -17.6, -11.2, -6.6], "optB88-vdW": [3.34, 3.34, -15.0, -9.0, -4.8], "RPBE": [1.63, 1.63, 3.2, 6.0, 8.0], "log10_prefactor": 20.3}, {"step": "2 Cl* → Cl2(g)", "times": "1/2", "note": "No minimum was found for Cl2*, whose pieces stand for it.", "rev-vdW-DF2": [4.95, 4.95, -36.1, -27.0, -20.7], "r²SCAN+rVV10": [5.28, 5.28, -39.6, -30.0, -23.2], "optB88-vdW": [5.01, 5.01, -36.7, -27.6, -21.2], "RPBE": [4.1, 4.1, -27.1, -19.6, -14.4], "log10_prefactor": 16.5}]}, "by_thermodynamics": {"about": "Each reactant's most favourable overall reaction by itself or with the film, whatever its rate, among the calculated solids and this network's gases, by rev-vdW-DF2's free energy at 300 °C.", "MoOCl4": {"reaction": "11/8 Mo5Si3(s) + MoOCl4(g) → 21/8 Mo3Si(s) + 1/2 SiO2(s) + SiCl4(g)", "electronic energy, and free energy at 200, 300 and 400 °C with each gas at 1 bar, in eV": {"rev-vdW-DF2": [-3.15, -2.91, -2.87, -2.82], "r²SCAN+rVV10": [-3.61, -3.37, -3.33, -3.28], "optB88-vdW": [-3.27, -3.03, -2.99, -2.94], "RPBE": [-2.65, -2.41, -2.37, -2.33]}, "agreement": "The functionals agree on the sign at 300 °C, where they differ by up to 0.96 eV, or 33% of its mean size."}, "Si3H8": {"reaction": "3/7 Mo5Si3(s) + Si3H8(g) → 15/7 MoSi2(s) + 4 H2(g)", "electronic energy, and free energy at 200, 300 and 400 °C with each gas at 1 bar, in eV": {"rev-vdW-DF2": [-2.48, -3.83, -4.08, -4.33], "r²SCAN+rVV10": [-2.49, -3.85, -4.09, -4.35], "optB88-vdW": [-1.86, -3.22, -3.46, -3.72], "RPBE": [-1.88, -3.23, -3.48, -3.73]}, "agreement": "The functionals agree on the sign at 300 °C, where they differ by up to 0.63 eV, or 17% of its mean size."}}, "decomposition_in_the_gas": {"method": "Single points in Gaussian bases in our DFT code, on PBE0-D3(BJ) structures, for the single steps that a search with the learned potential OrbMol-v2 found likeliest. Saddles have transition-state theory's rates, and bonds that break without one a ceiling, from rejoining at every collision. The rates are for 10 Pa of the vapour in 100 Pa of N2, and are forward ones alone, so less is lost where the products rejoin. Surfaces, chains and routes of several steps aren't counted, and can be far faster. Against 5 measured rates of silanes' and aluminium alkyls' eliminations at high pressure, the rates were off by a mean factor of 18.1 in ωB97M-V, 19.8 in PBE0-D3(BJ) and 86.0 in r²SCAN-D4. As free-energy barriers, in ωB97M-V, 8 differences between them of over 0.2 eV (0.68 on average) were 29% off, and 100% had the right sign. So ωB97M-V missed our pass mark (tenfold, with differences under 50% off and 85% right in sign). No transition metal's rate was checked, nor the slowing at low pressure. These rates aren't in the simulation.", "MoOCl4": {"fastest_at_400_°C": "MoOCl4 → MoOCl3 + Cl", "log10 of a ceiling on the calculated channels' forward rate per second at 200, 300 and 400 °C": {"ωB97M-V": [-3.8, -0.9, 1.0], "PBE0-D3(BJ)": [-5.6, -2.3, -0.1], "r²SCAN-D4": [-8.2, -4.3, -1.8], "ωB97M(2)": [-5.7, -2.4, -0.2], "CCSD(T)": [-4.7, -1.6, 0.4]}}, "Si3H8": {"fastest_at_400_°C": "Si3H8 → SiH3SiH + SiH4", "log10 of a ceiling on the calculated channels' forward rate per second at 200, 300 and 400 °C": {"ωB97M-V": [-6.4, -2.3, 0.6], "PBE0-D3(BJ)": [-8.8, -4.2, -1.2], "r²SCAN-D4": [-8.9, -4.2, -1.1], "ωB97M(2)": [-6.9, -2.7, 0.2], "CCSD(T)": [-7.0, -2.7, 0.2]}}}}, "simulated_growth": {"about": "Simulated every 25 °C. Growth is the metal's atoms a nm² in the last cycle, and counts from 0.15. It's unlimited, as in chemical vapour deposition, if it's over 30 or if a dose of the precursor by itself still deposits over a quarter as much after 200 to 1,900 s of it, on the shared steps, which lack any traps or routes that this cycle's add. That deposit may then still be changing, by tenfold or more. What one reactant deposits otherwise is named at about that share, and etching is a net loss of the metal. Such rates assume an endless supply of gas. Self-limited growth needn't be saturated, since the cycle may clear the residues that stop a reactant by itself. A window is where growth is self-limited, the metal's share of the deposit is within 9 at.% of the film's, the precursor doesn't go on depositing with its residues, and no foreign solid is named. One is named only if it's favoured at the end of every dose (in unlimited growth, of the precursor's), among the elements and the incomplete set of compounds, nearly all binary, that were calculated. The face also has to hold over one atom a nm² of each of its foreign elements, even if only in whole ligands, so a solid may be favoured within a window too. Of several, the one that gains most for each of its atoms is named, though another may be more stable. Where the cycles swing, and no solid passes that test in all of them, one that passes it in over half of them is named. All four functionals put every checked deposition from a halide, a carbonyl or RuO4 too far uphill, by about half of its enthalpy's mean size, so a lack of growth, or etching, may be false even where they agree.", "doubt": "SiO leaves as fast as its vapour pressure in the model allows at 550 to 650 °C in rev-vdW-DF2; 550 to 650 °C in optB88-vdW; 425 to 475 °C in RPBE. That rate is an upper bound, and the pressure can be several powers of ten off, so any etching, onset or end of growth there is unsure. At 325 °C in RPBE the cycles don't settle, but swing, and their mean is given. Such swings need the model's uniform layer, and may not be real. Up to 400 °C the film is etched as MoOCl3 in only some functionals (225 to 400 °C in RPBE), so that may be their error. Near or below the simulated amounts of O*, DFT's layers rebuild the face or react, so their saturation is unsure, and a real face may go on reacting.", "rev-vdW-DF2": {"°C": [100, 150, 200, 250, 300, 350, 400], "Mo in a cycle": [0, 0, 0, 0, 0, 0, 0], "Si in a cycle": [0, 0, 0, 0, 0, 0, 0], "Mo from the precursor alone": [0, 0, 0, 0, 0, 0, 0], "where_the_layer_swings_from_cycle_to_cycle_so_that_the_last_ones'_mean_is_given": "550 °C", "at_400_°C_where_the_cycles_give_no_growth": {"left_on_each_nm2": {"O*": 21, "Si*": 18}}}, "r²SCAN+rVV10": {"outcomes": {"50 to 650 °C": "no growth of Mo5Si3, with solid SiO2 favoured"}, "°C": [100, 150, 200, 250, 300, 350, 400], "Mo in a cycle": [0, 0, 0, 0, 0, 0, 0], "Si in a cycle": [0, 0, 0, 0, 0, 0, 0], "Mo from the precursor alone": [0, 0, 0, 0, 0, 0, 0], "at_400_°C_where_the_cycles_give_no_growth": {"left_on_each_nm2": {"O*": 22, "Si*": 18}}}, "optB88-vdW": {"outcomes": {"50 °C": "no growth of Mo5Si3, with solid MoCl2 favoured", "75 to 550 °C": "no growth of Mo5Si3, with solid SiO2 favoured", "625 °C": "self-limited growth, off the film's composition, with solid SiO2 favoured; a dose converts or removes nearly all of the main solid within reach, so the amounts may depend on that assumed depth", "650 °C": "etching; a dose converts or removes nearly all of the main solid within reach, so the amounts may depend on that assumed depth"}, "°C": [100, 150, 200, 250, 300, 350, 400], "Mo in a cycle": [0, 0, 0, 0, 0, 0, 0], "Si in a cycle": [0.0098, 0, 0, 0, 0, 0, 0], "Mo from the precursor alone": [0, 0, 0, 0, 0, 0, 0], "at_400_°C_where_the_cycles_give_no_growth": {"left_on_each_nm2": {"O*": 20, "Si*": 18}}}, "RPBE": {"outcomes": {"50 °C": "no growth of Mo5Si3", "75 to 200 °C": "no growth of Mo5Si3, with solid SiO2 favoured", "225 to 650 °C": "etching; a dose converts or removes nearly all of the main solid within reach, so the amounts may depend on that assumed depth"}, "°C": [100, 150, 200, 250, 300, 350, 400], "Mo in a cycle": [0.0067, 0, -9.4], "Si in a cycle": [0.013, 0, -5.6], "Mo from the precursor alone": [0, 0, -0.023, 0, 0, -0.0082, "etches all within reach"], "still_changing_in_the_last_cycle": "125 to 175 °C", "earlier_cycles_that_did_grow_where_the_last_doesn't,_if_ten_or_more": {"200 °C": 14}, "where_the_layer_swings_from_cycle_to_cycle_so_that_the_last_ones'_mean_is_given": "325 to 350 °C", "at_200_°C_where_the_cycles_give_no_growth": {"left_on_each_nm2": {"Si*": 14, "O*": 7.8}, "most_limiting_step": "MoOCl4* → MoOCl3* + Cl*, in the dose and purge of MoOCl4. Its barrier on the bare face is 0.00 eV. Made ten times faster both ways, it raises the growth a few cycles later from -0.00036 to 0.0055, the most of 42 tried that pile up no residue. Over the last 20 of 200 more cycles the mean growth is 0.017 with that haste, and -0.0004 without."}}, "rev-vdW-DF2, if every adsorbate crowds every other": {"50 to 575 °C": "no growth of Mo5Si3, with solid SiO2 favoured", "625 to 650 °C": "etching; a dose converts or removes nearly all of the main solid within reach, so the amounts may depend on that assumed depth"}, "rev-vdW-DF2, if a metal atom can join or leave the film with one halogen, as at a kink": {"50 to 375 °C": "no growth of Mo5Si3, with solid SiO2 favoured", "525 °C": "no growth of Mo5Si3, with solid SiO2 favoured", "550 °C": "no growth of Mo5Si3, with solid SiO2 favoured; a dose converts or removes nearly all of the main solid within reach, so the amounts may depend on that assumed depth", "575 to 600 °C": "self-limited growth, off the film's composition, with solid SiO2 favoured; a dose converts or removes nearly all of the main solid within reach, so the amounts may depend on that assumed depth", "625 to 650 °C": "etching; a dose converts or removes nearly all of the main solid within reach, so the amounts may depend on that assumed depth"}}, "one_simulated_cycle": {"about": "Cycle 100 of rev-vdW-DF2's simulation at 400 °C, on each nm². Only the largest amounts are given.", "doses": [{"dose": "MoOCl4", "gases_given_off_less_taken_up": {"MoOCl4(g)": -0.0051, "MoCl4(g)": 0.0051}, "left_after_its_purge": {"O*": 21, "Si*": 18}, "change_in_solids": {}}, {"dose": "Si3H8", "gases_given_off_less_taken_up": {}, "left_after_its_purge": {"O*": 21, "Si*": 18}, "change_in_solids": {}}], "atoms_still_piling_up_in_each_cycle": {"O": 0.0051}}, "simulated_window_up_to_400_°C": {"rev-vdW-DF2": "none", "r²SCAN+rVV10": "none", "optB88-vdW": "none", "RPBE": "none", "agreement": "No functional has one.", "rev-vdW-DF2, if every adsorbate crowds every other": "none", "rev-vdW-DF2, if a metal atom can join or leave the film with one halogen, as at a kink": "none"}}